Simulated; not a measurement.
{"formula": "Ag2NiNpO6", "space_group": "R-3", "property": "electric field gradients and quadrupole couplings", "method": {"name": "r²SCAN+U (U = 2.4 eV on Ni and 1 eV on Np)", "program": "our DFT code", "known_error": "In our tests on 74 crystals, none a known magnet or with a U, 83 quadrupole couplings lay typically 10% from the measured ones, but small ones can be far off, and in four salts with nearly degenerate d orbitals Fe's Mössbauer splittings were mostly 1.6 to 3 times too large."}, "notes": ["The gradients are for atoms at rest. Vzz is the tensor's principal value of largest size. A coupling is the size of eQVzz/h, for the isotope's tabulated quadrupole moment Q (Stone, IAEA, INDC(NDS)-0833, 2021).", "Spin–orbit coupling is left out, which can move the gradients at and beside Np. In our tests it moved some heavy elements' by next to nothing, and Bi's in Bi₂Se₃ by over half.", "The gradient at Ni is less sure than the known error says. In our repeats of gradients over 0.3 × 10²¹ V/m² that passed our other checks, our DFT code's and VASP's sizes differed by over a quarter at 17 of 48 sites of Ni and 12 of 44 of Ir, against 4% of all others.", "The gradients are those of the magnetic state, whose order, uneven filling of the orbitals or slight distortion can give a site a gradient or an asymmetry that the structure's symmetry forbids. Where it makes a site's atoms differ, the largest is given. An NQR line leaves out the hyperfine field of that order, which would split it.", "The remaining notes are on the crystal's structure and ground state.", "The ground state's moments on neptunium are the spins alone, without the orbital moments that spin–orbit coupling brings. The real moments on neptunium, and their order, may be quite different, or they may vanish.", "r²SCAN+U can choose the wrong magnetic order, or give one to a crystal that really has none."], "caution": "Some of these results are doubtful; see the notes after them.", "values": {"sites": {"Ag": {"Vzz_1e21_V_per_m2": 4.85, "asymmetry": 0.0}, "Ni": {"Vzz_1e21_V_per_m2": 0.12, "asymmetry": 0.0, "isotope": "61Ni", "quadrupole_coupling_size_MHz": 0.456, "highest_NQR_line_MHz": 0.228}, "Np": {"Vzz_1e21_V_per_m2": null}, "O": {"Vzz_1e21_V_per_m2": -3.17, "asymmetry": 0.89, "Vzz_axis": "at 85° to its shortest bond (to Np)", "isotope": "17O", "quadrupole_coupling_size_MHz": 1.96, "highest_NQR_line_MHz": 0.528}}}, "structure": {"cell": {"a": 5.504, "c": 13.892}, "sites": [["Ag", "6c", 0, 0, 0.2509], ["Ni", "3a", 0, 0, 0], ["Np", "3b", 0, 0, 0.5], ["O", "18f", 0.0026, 0.4101, 0.2505]], "relaxed_in": "r²SCAN+U (U = 2.4 eV on Ni and 1 eV on Np)", "starting_structure": "a calculated one from the Alexandria database"}, "ground_state": {"method": "r²SCAN+U", "program": "our DFT code", "energy_above_hull_meV_per_atom": 130, "magnetic_order": "ferromagnetic"}, "notes_on_the_results": {"notes": ["In 10²¹ V/m², Vzz comes out as +6.72 (asymmetry 0.00) at Np. That isn't given as a value, since the f shell may be partly filled, and this calculation can't be relied on for which of its orbitals are filled.", "By Löwdin's projections, O's p orbital along the axis of Vzz holds 1.65 electrons, and the two across it 1.58 each on average. These counts move charge from anions to cations, so they compare only between sites with like neighbours, and to about 0.03 electron. In our tests an imbalance of under 0.2 electron followed the gradient poorly.", "At Ag and Ni, a coarser mesh of k-points may change the gradient by up to a quarter, or by 0.04 × 10²¹ V/m² where it is small.", "Where the asymmetry is near 1, Vzz's sign and axis say little.", "The remaining notes are on the crystal's structure and ground state.", "The electrons with a U may settle in several states, and this is the lowest that a search found in this cell.", "The crystal comes out as a metal with its U, which suits insulators: a U favours moments, and an order of charges or orbitals that would open a gap can be missed."]}, "run_times": {"this_property": ["Our DFT code, r²SCAN+U single point with electric field gradients, 2 runs (10 atoms, spin-polarised): 69 s (12×12×12 k-mesh) and 4.2 min (15×15×15 k-mesh) on 16 vCPUs (Intel Xeon).", "Our DFT code, r²SCAN+U single point (10 atoms, 1,024 k-points, spin-polarised): 67 s on 16 vCPUs (Intel Xeon).", "Together these used 1.7 vCPU-hours."]}}